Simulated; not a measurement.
{"formula": "Ba2BiRuO6", "space_group": "Fm-3m", "property": "electronic permittivity and Born charges", "method": {"name": "HSE06 perturbation theory, with the ions held, on the structure from r²SCAN, in its magnetic order and averaged over that order's domains", "program": "dft", "known_error": "In our tests of HSE06 on 15 magnetic insulators, beside four in which it gave no value or didn't finish, the electronic permittivity was typically 6% from the measured one, and no crystal's mean error was much over 10%, except in two compounds of Eu, whose values were 20 and 51% too high, but no tested crystal had a moment on a 4d or 5d metal."}, "notes": ["The indices and the reflectance, at normal incidence, hold well below the gap and above the vibrations, and the polarisability is by Clausius and Mossotti's relation.", "Tensors have x along a and y in the plane of a and b, and a Born tensor is that of the atom at its site's listed position, with a row for each direction of the field.", "The values leave out spin–orbit coupling.", "The remaining notes are on the crystal's structure and ground state.", "With spin–orbit coupling a gap in r²SCAN is usually too narrow, so it needn't be nearer the real one than the gap without.", "The magnetic orders were compared without spin–orbit coupling, which is strong on Ru, and can change which is lowest.", "r²SCAN can choose the wrong magnetic order, or give one to a crystal that really has none."], "caution": "Some of these results are doubtful; see the notes after them.", "structure": {"cell": {"a": 8.487}, "sites": [["Ba", "8c", 0.25, 0.25, 0.25], ["Bi", "4a", 0, 0, 0], ["Ru", "4b", 0.5, 0.5, 0.5], ["O", "24e", 0.2691, 0, 0]], "relaxed_in": "r²SCAN", "starting_structure": "a calculated one from the Alexandria database"}, "values": {"electronic_permittivity": 6.92, "refractive_index": 2.63, "principal_refractive_indices": [2.631, 2.631, 2.631], "birefringence": 0.0, "reflectance_below_the_gap": 0.202, "electronic_polarisability_Å3_per_formula_unit": 24.2, "electronic_permittivity_tensor": [[6.92, 0, 0], [0, 6.92, 0], [0, 0, 6.92]], "born_charges_e": [{"site": "Ba", "mean": 2.78}, {"site": "Bi", "mean": 6.74}, {"site": "Ru", "mean": 7.8}, {"site": "O", "mean": -3.35, "tensor": [[-6.88, 0, 0], [0, -1.58, 0], [0, 0, -1.58]]}]}, "ground_state": {"method": "r²SCAN", "program": "dft", "energy_above_hull_meV_per_atom": 0, "magnetic_order": "antiferromagnetic"}, "notes_on_the_results": {"notes": ["Where the gap without exact exchange is narrow or closed, as it is here, HSE06's electronic permittivity can be far off. In our test on PbS, as HSE06 relaxed it, it was 24% too low.", "The structure's stability wasn't tested in HSE06. In r²SCAN a vibration at Γ is imaginary, at 86i cm⁻¹.", "The remaining notes are on the crystal's structure and ground state.", "Without a U, the gap in r²SCAN of a compound with moments on an open d shell can be several times too narrow."]}, "run_times": {"this_property": ["HSE06 single point (20 atoms, 36 k-points, spin-polarised): 71 s on 16 vCPUs (Intel Xeon).", "HSE06 DFPT permittivity and Born charges with their ground state (20 atoms, 36 k-points, further k-points of its own for the field's response, spin-polarised): 27 min on 32 vCPUs (Intel Xeon).", "Together these used 15 vCPU-hours."]}}